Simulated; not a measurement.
{"formula": "Ra2US4", "space_group": "Pbam", "property": "electric field gradients and quadrupole couplings", "method": {"name": "r²SCAN+rVV10", "program": "dft", "known_error": "In our tests on 74 crystals, none a known magnet or with a U, 83 quadrupole couplings lay typically 10% from the measured ones, but small ones can be far off, and in four salts with nearly degenerate d orbitals Fe's Mössbauer splittings were mostly 1.6 to 3 times too large."}, "notes": ["The gradients are for atoms at rest. Vzz is the tensor's principal value of largest size. A coupling is the size of eQVzz/h, for the isotope's tabulated quadrupole moment Q (Stone, IAEA, INDC(NDS)-0833, 2021). A site's number counts its element's sites in the structure's order.", "Spin–orbit coupling is left out, which can move the gradients at and beside U. In our tests it moved some heavy elements' by next to nothing, and Bi's in Bi₂Se₃ by over half.", "We haven't compared a gradient at Ra with measurement, so the known error doesn't cover it.", "The gradients are those of the magnetic state, whose order, uneven filling of the orbitals or slight distortion can give a site a gradient or an asymmetry that the structure's symmetry forbids. Where it makes a site's atoms differ, the largest is given. An NQR line leaves out the hyperfine field of that order, which would split it.", "The remaining notes are on the crystal's structure and ground state.", "Nearly all the compounds of Ra from which the hull is built are copies of like elements' compounds, so a missing competing phase is likelier than usual.", "A partly filled 5f shell has several states in r²SCAN, and a calculation can end in one that is up to 0.1 eV per atom above the lowest, with another gap and another ranking of the magnetic orders.", "The ground state's moments on uranium are the spins alone, without the orbital moments that spin–orbit coupling brings. The real moments on uranium, and their order, may be quite different, or they may vanish.", "r²SCAN puts the filled 5f levels of uranium too high and the empty ones too low, so the real gap may be much wider than r²SCAN's.", "With spin–orbit coupling a gap in r²SCAN+rVV10 is usually too narrow, so it needn't be nearer the real one than the gap without.", "r²SCAN+rVV10 can choose the wrong magnetic order, or give one to a crystal that really has none."], "caution": "Some of these results are doubtful; see the notes after them.", "structure": {"cell": {"a": 7.909, "b": 12.601, "c": 4.369}, "sites": [["Ra", "4g", 0.0763, 0.3216, 0], ["U", "2b", 0, 0, 0.5], ["S", "4g", 0.209, 0.0521, 0], ["S", "4h", 0.1326, 0.8073, 0.5]], "relaxed_in": "r²SCAN+rVV10", "starting_structure": "a guess, made by putting other elements into another crystal's structure, with its cell estimated from like compounds, by learned potentials and a fit to DFT's volumes"}, "values": {"sites": {"Ra": {"Vzz_1e21_V_per_m2": -21.1, "asymmetry": 0.11}, "U": {"Vzz_1e21_V_per_m2": null}, "S1": {"Vzz_1e21_V_per_m2": -1.1, "asymmetry": 0.14, "Vzz_axis": "at 62° to its shortest bond (to U)", "isotope": "33S", "quadrupole_coupling_size_MHz": 1.84, "highest_NQR_line_MHz": 0.923}, "S2": {"Vzz_1e21_V_per_m2": 1.18, "asymmetry": 0.02, "Vzz_axis": "at 88° to its shortest bond (to U)", "isotope": "33S", "quadrupole_coupling_size_MHz": 1.97, "highest_NQR_line_MHz": 0.986}}}, "ground_state": {"method": "r²SCAN+rVV10", "program": "dft", "energy_above_hull_meV_per_atom": 25, "magnetic_order": "ferromagnetic", "kind_of_order_is_decided_in_this_method": false}, "notes_on_the_results": {"notes": ["In 10²¹ V/m², Vzz comes out as −13.7 (asymmetry 0.99) at U. That isn't given as a value, since the f shell may be partly filled, and this calculation can't be relied on for which of its orbitals are filled.", "By Löwdin's projections, S1's p orbital along the axis of Vzz holds 1.57 electrons, and the two across it 1.56 each on average; S2's p orbital along the axis of Vzz holds 1.56 electrons, and the two across it 1.56 each on average. These counts move charge from anions to cations, so they compare only between sites with like neighbours, and to about 0.03 electron. In our tests an imbalance of under 0.2 electron followed the gradient poorly.", "Where the asymmetry is near 1, Vzz's sign and axis say little.", "The remaining notes are on the crystal's structure and ground state.", "The magnetic order is undecided, since the lowest states are too close to rank with confidence."]}, "run_times": {"this_property": ["r²SCAN+rVV10 single point with electric field gradients (14 atoms, 135 k-points, spin-polarised): 1.7 min on 16 vCPUs (Intel Xeon).", "r²SCAN+rVV10 single point (14 atoms, 135 k-points, spin-polarised): 78 s on 16 vCPUs (Intel Xeon).", "Together these used 49 vCPU-minutes."]}}